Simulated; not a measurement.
{"formula": "NaSbSe2", "space_group": "C2/c", "property": "effective masses", "method": {"name": "r²SCAN+rVV10 without spin–orbit coupling or phonons, as the bare bands' conductivity masses, averaged over each edge's carriers at 300 K", "program": "The DFT code and BoltzTraP2 26.3.1", "known_error": "In our tests against HSE06 with spin–orbit coupling, r²SCAN's mean masses were 8% off for the electrons of 12 semiconductors and 13% off for the holes of nine, which were mostly too light."}, "notes": ["A carrier's mass is the harmonic mean over directions.", "The distance to the next band is the least at one k-point, among the states within 0.1 eV of the edge.", "Spin–orbit coupling on its heavy atoms can change the masses markedly.", "Coordinates of k are in the reciprocal axes of the conventional cell.", "The remaining notes are on the crystal's structure and ground state.", "Without spin–orbit coupling, a narrow gap in r²SCAN+rVV10 of a compound of Sb, Te, Hg or Tl can be too wide as well as too narrow."], "caution": "The crystal's structure or ground state is in some doubt; see the notes after the results.", "structure": {"cell": {"a": 8.36, "b": 8.52, "c": 7.147, "beta": 123.85}, "sites": [["Na", "4e", 0, 0.136, 0.25], ["Sb", "4e", 0, 0.6003, 0.25], ["Se", "8f", 0.2311, 0.4018, 0.2384]], "relaxed_in": "r²SCAN+rVV10", "starting_structure": "a calculated one from the Alexandria database"}, "values": {"electron_mass_mₑ": 0.27, "electron_masses_by_direction_mₑ": {"at 4° from a": 0.17, "along b": 0.2, "at 4° from the normal to the ab plane": 4.4}, "electron_density_of_states_mass_mₑ": 1.5, "effective_density_of_conduction_states_at_300_K_per_cm3": 4.7e+19, "conduction_bottom_at": "near k = (0.98, 0.01, −0.55)", "distance_to_the_next_conduction_band_eV": 0.0, "hole_mass_mₑ": 0.29, "hole_masses_by_direction_mₑ": {"at 2° from a": 0.19, "along b": 0.26, "at 2° from the normal to the ab plane": 0.81}, "hole_density_of_states_mass_mₑ": 0.33, "effective_density_of_valence_states_at_300_K_per_cm3": 4.8e+18, "valence_top_at": "zone-boundary point k = (0, 1, 0)", "distance_to_the_next_valence_band_eV": 0.69}, "ground_state": {"method": "r²SCAN+rVV10", "program": "dft", "energy_above_hull_meV_per_atom": 0, "magnetic_order": "none"}, "notes_on_the_results": {"notes": ["The remaining notes are on the crystal's structure and ground state.", "Learned potentials relaxed some other structures of this formula and put them higher, and DFT didn't calculate them, so one may still be lower."]}, "run_times": {"this_property": ["r²SCAN+rVV10 single point with band energies, 5 runs (8 atoms, 120 k-points): from 4 s (bands at 72 k-points) to 18 s (bands at 320 k-points) on 16 vCPUs, summing to 46 s.", "r²SCAN+rVV10 single point with band energies, 2 runs (8 atoms, 120 k-points): 7 s (bands at 1 k-point) and 12 s (bands at 40 k-points) on 4 vCPUs (AMD EPYC).", "BoltzTraP2, band interpolation and Boltzmann transport (8 atoms, 3 bands, 589 irreducible k-points): 24 s on 4 vCPUs (Intel Xeon).", "Together these used 15 vCPU-minutes."]}}